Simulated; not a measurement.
{"formula": "Y12Ni5In", "space_group": "Immm", "property": "orbital make-up of the electronic states", "method": {"name": "r²SCAN, with Löwdin's projections of the states", "program": "our DFT code", "known_error": "In our tests on 61 crystals, our DFT code and VASP agreed within 0.05 eV on a centre and 1 point on a share nine times in ten, but another choice of orbitals often changes a share by 10 to 60% of itself, and typically moves a centre by 0.1 eV, or by 0.3 for an early metal's d and 0.7 for a metal's p."}, "notes": ["Our DFT code projects the states on free atoms' orbitals, made orthogonal by Löwdin's method, and our own script averages over energy, so counts and shares are approximate.", "A shell's centre is the mean energy of the middle 80% of its filled states, over all its element's atoms, and its marks are the means around their 10% and 90% points. Its count includes its share of the bonds, so a formally empty shell has one too.", "Energies are from the Fermi level, and states are counted down to −12 eV, or −17 for Y 4d, In 5s and In 5p. A shell may have gaps between its marks, so its centre is a mean and needn't be a level. Weight in a distant band can pull a mark far out, and the centre too.", "Densities of states are of both spins, and are converged to about 5%, except beside narrow peaks and in dips. Those at the Fermi level are averaged over about 0.1 eV, so beside a steep edge they take in its tail.", "The rest of the states lies in shells that aren't named, such as most elements' outer s, or in no orbital, as between the atoms. Most metals' empty p shells aren't projected on, so their neighbours' counts and shares take in part of that weight.", "The d shell of Y is wide enough to take in part of the neighbours' states, so its weight in the filled states and at the Fermi level can be too high.", "These states are calculated without spin–orbit coupling, which would split In 5p."], "values": {"filled_shells": {"Y 4d": {"electrons_per_atom": 2.1, "centre_eV": -1.48, "lower_mark_eV": -3.1, "upper_mark_eV": -0.2}, "Ni 3d": {"electrons_per_atom": 8.9, "centre_eV": -2.04, "lower_mark_eV": -2.7, "upper_mark_eV": -1.3}, "In 5s": {"electrons_per_atom": 1.2, "centre_eV": -5.61, "lower_mark_eV": -6.1, "upper_mark_eV": -3.6}, "In 5p": {"electrons_per_atom": 2.7, "centre_eV": -1.53, "lower_mark_eV": -3.1, "upper_mark_eV": -0.4}}, "states_at_the_fermi_level_per_eV_per_atom": 0.95, "mean_states_per_eV_per_atom_in_ranges_from_the_fermi_level": {"−1.5 to 0 eV": 0.9, "−0.3 to 0 eV": 0.84, "0 to 0.3 eV": 0.82, "0 to 1.5 eV": 1.08}, "shares_at_the_fermi_level_percent": {"Y 4d": 66, "Ni 3d": 11, "In 5p": 3, "the rest": 20}, "states_at_the_fermi_level_per_eV_per_atom_of_its_element": {"Y 4d": 0.94, "Ni 3d": 0.37, "In 5s": 0.013, "In 5p": 0.55}}, "structure": {"cell": {"a": 9.41, "b": 9.636, "c": 9.882}, "sites": [["Y", "8l", 0, 0.1909, 0.2093], ["Y", "8m", 0.3057, 0, 0.3239], ["Y", "8n", 0.2976, 0.1827, 0], ["Ni", "2a", 0, 0, 0], ["Ni", "4g", 0, 0.3663, 0], ["Ni", "4j", 0.5, 0, 0.1229], ["In", "2c", 0.5, 0.5, 0]], "relaxed_in": "r²SCAN", "starting_structure": "a calculated one from the Alexandria database"}, "ground_state": {"method": "r²SCAN", "program": "our DFT code", "energy_above_hull_meV_per_atom": 0, "magnetic_order": "none"}, "notes_on_the_results": {"notes": ["Within 1.5 eV of the Fermi level the density of states, per eV and atom and averaged over about 0.1 eV, is highest (1.55) at +1.15 eV. Within 1.5 eV of the Fermi level it is lowest (0.58) at −1.05 eV."]}, "run_times": {"this_property": ["Our DFT code, r²SCAN single point with density of states (18 atoms, 6×6×6 k-mesh, 10×10×10 k-mesh for the density of states): 85 s on 16 vCPUs (AMD EPYC)."]}}